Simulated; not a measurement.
{"formula": "VMoB", "space_group": "Pnma", "property": "optical response and colour of a metal", "method": {"name": "r²SCAN", "program": "dft", "known_error": "In our tests on 21 metals, its reflectance near 633 nm missed the measured one by 4 percentage points in the median, but by 19 to 28 in copper, TiN and AuAl₂, and in an earlier test by 38 in VN."}, "notes": ["The spectrum is that of independent particles, without local fields or spin–orbit coupling. The free electrons' damping isn't calculated, but taken as 0.1 eV. The transitions between bands are smeared by 0.1 eV, and their lifetimes, which would smooth peaks and dips, are left out.", "A reflectance is a flat surface's at normal incidence, and the colour is that of its mirror reflection in daylight. They and ε are means over polarisations. The film is free-standing and has that mean ε, and the sunlight is AM1.5G. The sphere is far smaller than the wavelength, and a value for a range is a mean over photon energy. The dip is the lowest clear local minimum from 390 to 750 nm, and its place is only rough.", "The lowest plasmon is taken as the first energy at which ε₁ rises through zero with an ε₂ under 2, or under 5 if that zero is sharp. The strongest peak of energy loss can lie far higher. Over 8 eV ε₁ often grazes zero, so the plasmon can be many eV wide, and another zero could have counted. Its energy hasn't been tested against measurement."], "structure": {"cell": {"a": 5.912, "b": 3.105, "c": 7.326}, "sites": [["V", "4c", 0.1415, 0.25, 0.0584], ["Mo", "4c", 0.0324, 0.25, 0.674], ["B", "4c", 0.262, 0.25, 0.3574]], "relaxed_in": "r²SCAN", "starting_structure": "a calculated one from the Alexandria database"}, "values": {"unscreened_plasma_energy_of_free_electrons_eV": 3.58, "least_unscreened_plasma_energy_over_polarisations_eV": 3.09, "polarisation_of_plasmon_and_onset": "along c", "lowest_plasmon_eV": 23.87, "interband_onset_eV": null, "reflectance_percent": {"450 nm": 51, "550 nm": 55, "633 nm": 57, "650 nm": 57}, "permittivity_at_633_nm": {"ε1": 3.2, "ε2": 27}, "dip_in_reflectance": {"wavelength_nm": 420, "reflectance_percent": 51}, "interband_ε2": {"0.5 eV": 56, "0.75 eV": 51, "1 eV": 47, "1.25 eV": 40, "1.5 eV": 33, "2 eV": 26, "3 eV": 20, "5 eV": 14}, "colour_CIELAB": {"L*": 79, "a*": 1, "b*": 3, "C*": 3}, "sunlight_absorbed_by_an_opaque_piece_percent": 41, "daylight_through_a_10_nm_film_percent": 18, "width_of_hyperbolic_range_eV": 0.0, "absorption_of_a_small_sphere_in_water_um2_per_um3": {"400 to 700 nm": 10, "700 to 1350 nm": 3.7}, "mean_interband_ε2_from_800_to_2500_nm": 45}, "ground_state": {"method": "r²SCAN", "program": "dft", "energy_above_hull_meV_per_atom": 51, "magnetic_order": "none"}, "notes_on_the_results": {"notes": ["The free electrons' plasma energy is 3.58 eV (3.6 along a, 3.1 along b and 4.0 along c). The plasmon is given for light polarised along c, where the crystal conducts best. That polarisation's ε₁ first rises through zero at 0.68 eV, but with an ε₂ of 45 that is too damped to count as a plasmon. The lowest zero that is sharp, or has little loss, is the plasmon at 23.87 eV.", "For light polarised along c, the ε₂ of the transitions between bands is already over 1 at 0.3 eV, the lowest energy that is looked at, so no onset is given. A clear window, in which it stays under 1 just above the plasmon, is looked for only where the plasmon lies under 5 eV.", "At 633 nm, depending on the polarisation, it reflects 55% along a, 56% along b and 58% along c, a contrast of 3 points.", "The absorption of a small sphere of it in water has no strong, clear peak between 0.5 and 5 eV, but rises to 39 μm² per μm³ by 5 eV. The sphere's plasmon needs ε₁ near −3.5 and a small ε₂.", "From 0.96 eV to 1.33 eV, ε₁ is negative for one polarisation and positive for another, and that is the widest of several such stretches. But to count as hyperbolic it has to be larger in size than ε₂ in both, and no such range is 0.05 eV wide. Within that stretch it comes nearest at 1.20 eV, where ε is −4.3 + 41i along a, 11 + 46i along b and 7.2 + 41i along c."]}, "run_times": {"this_property": ["r²SCAN single point with independent-particle optics (12 atoms, 420 k-points, 105-point k-mesh for the optics, 147 bands, k·p interpolation between the k-points): 88 s on 4 vCPUs (AMD EPYC)."]}}